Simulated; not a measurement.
{"formula": "KNpVBr6", "space_group": "P-31c", "property": "band gap", "method": {"name": "HSE06, without phonons or spin–orbit coupling", "program": "dft", "known_error": "We have no test on such magnets, and in our tests on four magnetic dioxides of actinides HSE06 missed the measured gap by 0.3 eV on average."}, "notes": ["Whether the gap is direct is judged in the zone of the magnetic cell, which is twice as large as the crystal's primitive cell and folds its bands.", "Excitations within a partly filled d shell can absorb light far below this gap.", "Spin–orbit coupling, which is left out, splits a partly filled f shell, and may change this gap markedly.", "The remaining notes are on the crystal's structure and ground state.", "A partly filled 5f shell has several states in r²SCAN, and a calculation can end in one that is up to 0.1 eV per atom above the lowest, with another gap and another ranking of the magnetic orders.", "The ground state's moments on neptunium are the spins alone, without the orbital moments that spin–orbit coupling brings. The real moments on neptunium, and their order, may be quite different, or they may vanish.", "r²SCAN puts the filled 5f levels of neptunium too high and the empty ones too low, so the real gap may be much wider than r²SCAN's, as it was by 1.5 to 2 eV in our tests of three dioxides.", "r²SCAN+U+rVV10 can choose the wrong magnetic order, or give one to a crystal that really has none."], "caution": "The crystal's structure or ground state is in some doubt; see the notes after the results.", "structure": {"cell": {"a": 7.155, "c": 13.787}, "sites": [["K", "2b", 0, 0, 0], ["Np", "2c", "1/3", "2/3", 0.25], ["V", "2d", "2/3", "1/3", 0.25], ["Br", "12i", 0.0251, 0.3767, 0.6354]], "relaxed_in": "r²SCAN+U+rVV10 (U = 1 eV on V)", "starting_structure": "a calculated one from the Alexandria database"}, "values": {"band_gap_eV": 3.75, "gap_type": "direct", "least_direct_gap_eV": 3.75, "band_gap_with_spin_orbit_eV": null, "sizes_of_the_largest_moments_within_atomic_spheres_μB": {"Np": 3.77, "V": 2.6}}, "ground_state": {"method": "r²SCAN+U+rVV10", "program": "dft", "energy_above_hull_meV_per_atom": 63, "band_gap_eV": 1.91, "band_gap_with_spin_orbit_eV": 1.76, "magnetic_order": "antiferromagnetic"}, "notes_on_the_results": {"notes": ["HSE06 with spin–orbit coupling isn't set up here for magnets. The change that the coupling makes in r²SCAN+U+rVV10 would leave a gap of 3.60 eV, but what it does to this partly filled shell there needn't hold in HSE06.", "The remaining notes are on the crystal's structure and ground state.", "In its magnetic order, a distortion strains the crystal by up to 0.9% and shifts atoms by up to 0.04 Å, which is averaged out in the structure that is given.", "The ground state's band edges weren't searched for again with spin–orbit coupling, so its gap with that may be too wide."]}, "run_times": {"this_property": ["HSE06 single point with band energies, 2 runs (36 atoms, 4 k-points, bands at 6 k-points, spin-polarised): 23 to 31 min each on 32 vCPUs (Intel Xeon).", "PBEsol+U single point, with its SCF unconverged (36 atoms, 2 k-points, spin-polarised): 2.6 min on 4 vCPUs (Intel Xeon).", "PBEsol+U single point, 2 runs (36 atoms, 2 k-points, spin-polarised): 67 s to 13 min each on 4 vCPUs (Intel Xeon).", "PBEsol+U search for the lowest filling of the orbitals (36 atoms, 2 k-points, spin-polarised, light settings): 3.2 min on 4 vCPUs (Intel Xeon).", "Together these used 30 vCPU-hours."]}}